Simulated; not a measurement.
{"formula": "Sr3Sb2Te2S4", "space_group": "R-3m", "property": "large polarons", "method": {"name": "r²SCAN+rVV10, by Fröhlich's model and Feynman's solution of it, from the band masses, the Born charges and the vibrations at Γ, with the response to a field in r²SCAN", "program": "dft", "known_error": "In our tests on six simple semiconductors and halides, the electrons' coupling lay within 20% of the value that follows from measurements in five (listed by Devreese, arXiv:cond-mat/0004497) and was half of it in CuCl (whose measured phonon we took from memory), and holes, edges of d or f bands and compounds of Pb, Bi or Po weren't tested."}, "notes": ["Spin–orbit coupling is left out. Where an edge is made of the levels of Sb or Te, other than s levels, it can change that carrier's mass severalfold, and the other values change with the mass.", "Masses are in electron masses, at the polar phonons' energy from each band edge, and α is the Fröhlich coupling. The model leaves out short-range forces, which can trap a carrier whatever its α.", "The remaining notes are on the crystal's structure and ground state.", "Without spin–orbit coupling, a narrow gap in r²SCAN+rVV10 of a compound of Sb, Te, Hg or Tl can be too wide as well as too narrow.", "With spin–orbit coupling a gap in r²SCAN+rVV10 is usually too narrow, so it needn't be nearer the real one than the gap without."], "caution": "Some of these results are doubtful; see the notes after them.", "values": {"electron_frohlich_coupling": 1.15, "electron_polaron_binding_meV": 25, "electron_polaron_mass_m_e": 0.3, "hole_frohlich_coupling": 2.68, "hole_polaron_binding_meV": 59, "hole_polaron_mass_m_e": 2.8, "mean_longitudinal_polar_phonon_meV": 21}, "structure": {"cell": {"a": 4.218, "c": 61.342}, "sites": [["Sr", "3a", 0, 0, 0], ["Sr", "6c", 0, 0, 0.2763], ["Sb", "6c", 0, 0, 0.4463], ["Te", "6c", 0, 0, 0.1925], ["S", "6c", 0, 0, 0.0849], ["S", "6c", 0, 0, 0.3618]], "relaxed_in": "r²SCAN+rVV10", "starting_structure": "a calculated one, made by putting other elements into a structure from the Materials Project or the Crystallography Open Database and relaxing it with the learned potential PET-OMat"}, "ground_state": {"method": "r²SCAN+rVV10", "program": "dft", "energy_above_hull_meV_per_atom": 35, "magnetic_order": "none"}, "notes_on_the_results": {"notes": ["ε∞ is 9.29 and ε₀ is 46.0, and 1/ε∞ − 1/ε₀, as a mean over directions, is 0.0843. The longitudinal polar modes that screen most lie between 6 and 35 meV. One mean stands for them only roughly.", "Electrons, at Γ: the conductivity mass is 0.23, and α uses ⟨√m⟩² = 0.26. Summed over the polar modes, α is 1.15, and with a mean phonon of 22 meV the length √(ħ/2mω) is 25.8 Å. The polaron is bound by 25.5 meV, and its mass is 0.30. With the band's anisotropy, the coupling adds to the polaron's mass, to first order, as α = 1.41 would in a round band. By direction and band, the masses run from about 0.16 to 1.5 or more, so one mass stands for them only roughly.", "Holes, at Γ: the conductivity mass is 1.6, and α uses ⟨√m⟩² = 1.4. Summed over the polar modes, α is 2.68, and with a mean phonon of 21 meV the length √(ħ/2mω) is 11.2 Å. The polaron is bound by 58.9 meV, and its mass is 2.8.", "Each band within 0.12 eV of an edge is calculated out to 0.4 Å⁻¹ from it, and interpolated smoothly between the calculated directions. The conductivity mass is from the carriers' mean squared speed in those bands, by Boltzmann's weights. Their kT is set to two fifths of the phonons' energy, so that a parabolic band's current would be carried at that energy.", "For the coupling and the range of masses, a band is taken as a parabola in each direction, which understates α and the polaron's mass where it flattens further out. Where it doesn't reach the phonons' energy, the parabola is fitted where it comes nearest to that, and is rough. In the coupling, a split-off band counts by its Boltzmann factor at 300 K, or is left out if it's over 0.04 eV away and flat in some direction. A polaron's mass is the conductivity mass times the factor that Feynman's whole solution gives for the ellipsoid that best fits its band.", "With so narrow a calculated gap, ε∞ and a light band's mass can be far off, and the polarons' values with them."]}, "run_times": {"this_property": ["r²SCAN+rVV10 finite-difference Γ-point phonons with their ground state, 2 runs (11 atoms): 65 s (100 k-points) and 96 s (361 k-points) on 16 vCPUs (AMD EPYC).", "r²SCAN DFPT permittivity and Born charges with their ground state (11 atoms, 100 k-points, further k-points of its own for the field's response): 47 s on 16 vCPUs (AMD EPYC).", "r²SCAN+rVV10 single point with band energies (11 atoms, 49 k-points, bands at 56 k-points): 6 s on 16 vCPUs (AMD EPYC).", "Together these used 57 vCPU-minutes."]}}